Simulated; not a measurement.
{"formula": "Sr2Sn", "space_group": "Pnma", "property": "point defect", "of": {"defect": "interstitial Li"}, "method": {"name": "r²SCAN supercell at one k-point, searched from several starting structures in PBEsol, corrected for its size, and set against HSE06's band edges", "program": "VASP 6.6.1, with our DFT code for the band edges and the permittivity, and pydefect 0.10.1 for the correction"}, "notes": ["Charges from +1 to −1 were calculated, in a supercell of 48 atoms whose images lie 13.2 Å apart. There, at one mean-value k-point, away from Γ, VASP relaxed nine defect structures with PBEsol, and then, with r²SCAN, the best at each charge that the defect held. A relaxation stops, often at its first step in the second functional, once it is predicted to gain under 4 meV more in the first or 8 meV in the second, and that gain is counted. One that runs out of steps may have up to 50 meV left. The size correction (after Kumagai and Oba) uses a static permittivity of 21 to 25 by axis, from our DFT code's perturbation theory with r²SCAN. That functional gives this crystal a direct gap of only 0.52 eV, so the permittivity is a rough one, from a coarse k-mesh that avoids the points of high symmetry.", "Only its likeliest places were calculated, so a lower one may have been missed. Only the nearest neighbours are listed, so longer bonds may be left out."], "caution": "Some of these results are doubtful; see the notes after them.", "structure": {"cell": {"a": 8.462, "b": 5.377, "c": 10.102}, "sites": [["Sr", "4c", 0.0205, 0.25, 0.1793], ["Sr", "4c", 0.1544, 0.25, 0.5745], ["Sn", "4c", 0.2518, 0.25, 0.8941]], "relaxed_in": "r²SCAN", "starting_structure": "a measured one from the Crystallography Open Database"}, "values": {"host_band_gap_eV": 0.59, "stable_charges": [1, 0], "transition_levels": [{"charges": "+1/0", "above_valence_band_eV": 0.58, "below_conduction_band_eV": 0.01, "kind": "shallow donor"}], "formation_energy_with_fermi_level_at_valence_band_top_eV": {"+1": 0.2, "0": 0.79}, "formation_energy_with_fermi_level_in_mid_gap_eV": 0.5, "growth_for_these_energies": {"favours_the_defect": "most", "chemical_potentials_from_elements_at_0_K_eV": {"Li": 0.0}, "in_equilibrium_with": ["elemental Li"]}}, "ground_state": {"method": "r²SCAN", "program": "our DFT code", "energy_above_hull_meV_per_atom": 0, "magnetic_order": "none"}, "notes_on_the_results": {"notes": ["Aligned by the mean electrostatic potential, HSE06's valence-band top lies 0.10 eV below r²SCAN's, and its conduction-band bottom 0.03 eV below r²SCAN's, whose gap is 0.52 eV with the supercell's settings. These values leave out spin–orbit coupling, which narrows the ground state's gap by 0.02 eV. Unless it is said below, a deep level stays put while those edges move, so its depth changes by that edge's shift.", "The level (+1/0) is shallow: no deeper state of its electron was found by a search that began in PBEsol, and a hydrogen-like model with a calculated band mass of 0.26 free-electron masses binds it by under 0.01 eV.", "At a charge of +1, it has 2 Sn at 2.66 to 2.97 Å and 3 Sr at 3.00 to 3.09 Å.", "With the Fermi level at the valence-band top, the formation energy is 2.27 eV at a charge of −1. By these runs that charge is never stable, and in a larger cell the defect may not keep it.", "The remaining notes are on the crystal's structure and ground state.", "Learned potentials relaxed some other structures of this formula and put them higher, and DFT didn't calculate them, so one may still be lower.", "At its size, the gap in r²SCAN is typically 20 to 40% too narrow, by our tests, and can be under half the real one."], "on_the_method": {"known_error": "This sort of defect wasn't checked systematically, but donors' levels deeper than 0.1 eV were 0.4 eV from measured ones on average, and anion vacancies' 0.6 eV; formation energies were 0.5 eV off for Schottky and Frenkel pairs, nearly all in halides, and a like calculation of neutral oxygen vacancies was 0.8 eV off."}}, "run_times": {"this_property": ["Our DFT code, r²SCAN single point, 2 runs (12 atoms): 14 s (24 k-points) and 25 s (90 k-points) on 4 vCPUs (Intel Xeon).", "Our DFT code, HSE06 single point with band energies (12 atoms, 32 k-points, bands at 2 k-points): 91 s on 32 vCPUs (AMD EPYC).", "Our DFT code, r²SCAN single point with band energies (12 atoms, 54 k-points, bands at 4 k-points): 20 s on 4 vCPUs (Intel Xeon).", "Our DFT code, r²SCAN DFPT permittivity and Born charges with their ground state (12 atoms, 24 k-points): 2.7 min on 16 vCPUs (AMD EPYC).", "Our DFT code, r²SCAN DFPT Γ-point phonons with their ground state (12 atoms, 24 k-points): 6.1 min on 16 vCPUs (AMD EPYC).", "pydefect, finite-size charge corrections, 9 runs: 2 to 3 s each on 4 vCPUs (AMD EPYC), summing to 22 s.", "Its runs, timed or not, include those on the perfect crystal, and any on an element, but not those behind its hull of competing phases."]}}